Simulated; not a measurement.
{"formula": "Fe5Ge", "space_group": "Cmmm", "property": "electric field gradients and quadrupole couplings", "method": {"name": "r²SCAN", "program": "dft", "known_error": "In our tests on 74 crystals, none a known magnet or with a U, 83 quadrupole couplings lay typically 10% from the measured ones, but small ones can be far off, and in four salts with nearly degenerate d orbitals Fe's Mössbauer splittings were mostly 1.6 to 3 times too large."}, "notes": ["The gradients are for atoms at rest. Vzz is the tensor's principal value of largest size. A coupling is the size of eQVzz/h, for the isotope's tabulated quadrupole moment Q (Stone, IAEA, INDC(NDS)-0833, 2021). A site's number counts its element's sites in the structure's order.", "The gradients are those of the magnetic state, whose order, uneven filling of the orbitals or slight distortion can give a site a gradient or an asymmetry that the structure's symmetry forbids. Where it makes a site's atoms differ, the largest is given. An NQR line leaves out the hyperfine field of that order, which would split it.", "The remaining notes are on the crystal's structure and ground state.", "r²SCAN puts the magnetic metals Cr, Fe and Co too low in energy beside many of their compounds, so one that has been made can seem unstable, most of all where that element is among its competing phases.", "r²SCAN can give a metal moments that are too large, or that the real one lacks, and can choose the wrong order."], "caution": "Some of these results are doubtful; see the notes after them.", "structure": {"cell": {"a": 3.95, "b": 11.729, "c": 3.133}, "sites": [["Fe", "2a", 0, 0, 0], ["Fe", "4i", 0, 0.3305, 0], ["Fe", "4j", 0, 0.1638, 0.5], ["Ge", "2c", 0.5, 0, 0.5]], "relaxed_in": "r²SCAN", "starting_structure": "a calculated one from the Alexandria database"}, "values": {"sites": {"Fe1": {"Vzz_1e21_V_per_m2": -5.92, "asymmetry": 0.07}, "Fe2": {"Vzz_1e21_V_per_m2": -4.69, "asymmetry": 0.27}, "Fe3": {"Vzz_1e21_V_per_m2": -2.17, "asymmetry": 0.51}, "Ge": {"Vzz_1e21_V_per_m2": 2.81, "asymmetry": 0.47, "Vzz_axis": "along c", "isotope": "73Ge", "quadrupole_coupling_size_MHz": 13.3, "highest_NQR_line_MHz": 2.18}}}, "ground_state": {"method": "r²SCAN", "program": "dft", "energy_above_hull_meV_per_atom": 30, "magnetic_order": "ferromagnetic"}, "notes_on_the_results": {"notes": ["By Löwdin's projections, Ge's p orbital along the axis of Vzz holds 1.03 electrons, and the two across it 1.18 each on average. These counts move charge from anions to cations, so they compare only between sites with like neighbours, and to about 0.03 electron. In our tests an imbalance of under 0.2 electron followed the gradient poorly.", "At Fe1, Fe2 and Fe3, a coarser mesh of k-points may change the gradient by up to a quarter, or by 0.04 × 10²¹ V/m² where it is small.", "The remaining notes are on the crystal's structure and ground state.", "Another structure of this formula, one from OQMD in space group P-3m1, lies 22 meV per atom below the crystal."]}, "run_times": {"this_property": ["r²SCAN single point with electric field gradients, 2 runs (6 atoms, spin-polarised): 67 s (2,496 k-points) and 80 s (5,400 k-points) on 16 vCPUs (AMD EPYC).", "r²SCAN single point (6 atoms, 1,188 k-points, spin-polarised): 86 s on 4 vCPUs (AMD EPYC).", "Together these used 45 vCPU-minutes."]}}